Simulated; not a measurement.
{"material": "amorphous SiO₂/largely crystalline HfO₂ with an oxide layer of 75% Dy and 25% Sc", "family": "dipole layers between amorphous silica and largely crystalline hafnia", "design": {"dopant": "Sc", "codopant": "Dy", "share": 75}, "added_cations_1e14_per_cm2": {"Dy": 5.44, "Sc": 1.81}, "method": "Learned potentials made this structure. NEP89 quenched the two films, and PET-MAD relaxed them, and then, with every mass set to 25 u, melted the middle of the stack at 5000 K, held it at 3200 K for 4.5 ps, cooled it to 1400 K in 9 ps and then to 100 K, and relaxed it. r²SCAN in our DFT code at 500 eV (PAW, Γ point, dipole correction) then relaxed it for up to 12 steps, towards 0.12 eV/Å. Atoms tagged 0 stayed where the potentials put them, and those tagged 2 moved as one body. The undoped stacks' and crystalline oxides' values were calculated beforehand in our DFT code, with the same PAW files. A threshold shift is the vacuum step of a blank, which is the same stack with a layer of HfO₂, less this stack's. The learned potential is poor for open 4f shells, so it melted Y in place of Dy, and only the DFT relaxation tells the two apart. There Dy is trivalent, with its 4f electrons held in the core, so their levels are left out of the gap.", "check_against_measurements": "This method missed its check: for six elements, differences between mean shifts were 0.32 V off, where 0.25 was allowed and predicting no change gives 0.44. That supports a large change's direction, and not its size. The other quantities are unchecked. Measured with Dy alone, in other stacks: about −0.25 V from a 1 nm cap, of which an unknown share reached the interface (Van Elshocht et al., Journal of Vacuum Science and Technology B 27, 209, 2009). Measured with Sc alone, in other stacks: −0.05 V for a whole film of its oxide, with fixed charge taken out (Adachi et al., ECS Transactions 11(4), 157, 2007).", "limits": "There is no silicon channel, gate metal or fixed charge, and the layer was put at the interface by hand. The potentials have no explicit long-range electrostatics. PET-MAD's energies favour large dipoles more than r²SCAN's do, so it probably exaggerates differences between layers. The slab's free faces can set its gap. The melt's height is fixed by an assumed volume for each oxide, which the added thickness mostly repeats.", "note": "This is one small glass. Its step scatters from glass to glass by 0.6 to 1.2 V, depending on the layer, so only the mean of many is a prediction. A state's shares are as our DFT code divides it among the atoms, and another division would give other shares.", "caution": "Some of these results are doubtful; see the notes after them.", "zero_of_the_shifts": "The blank only adds HfO₂ to HfO₂, which should shift nothing, yet its vacuum step lies 0.26 ± 0.05 V from that of the stack with no layer, for an unknown cause. So the zero of these shifts is unsure by about that much, and those from the blank were mostly more negative than the measured ones.", "threshold_shift_of_all_cells_V": {"mean": -0.432, "standard_error": 0.078, "cells": 127, "mean_from_the_stack_with_no_layer": -0.169}, "r2SCAN": {"vacuum_step_hafnia_less_silica_eV": -0.543, "slab_gap_eV": 3.745, "highest_filled_state_shares": {"Si": 0.0, "O": 0.95, "Hf": 0.05, "Dy": 0.0, "Sc": 0.0}, "lowest_empty_state_shares": {"Si": 0.04, "O": 0.44, "Hf": 0.08, "Dy": 0.11, "Sc": 0.33}, "threshold_shift_V": -0.983, "largest_force_left_eV_per_angstrom": 0.142, "dopants": {"Dy": {"effective_coordination_number": 5.81, "oxygen_bond_angstrom": 2.302, "share_of_its_oxygens_on_Si": 0.35, "share_of_its_oxygens_on_Hf": 0.71}, "Sc": {"effective_coordination_number": 4.1, "oxygen_bond_angstrom": 2.036, "share_of_its_oxygens_on_Si": 0.7, "share_of_its_oxygens_on_Hf": 0.4}}, "Si_O_Si_bridges": 41, "oxygens_on_one_Si": 14, "O_O_bonds": 0}, "structure_from_the_learned_potentials": {"cell_angstrom": [10.5, 10.5, 29.0], "elements": "Si Si O O Si O Si O Si Si O O O O O O Si O O Si O O Si O O O O O Si O O O O Si O O Si Si O O Si O Si Si O O Si Si O O O O O O Si O O O O O O O Si O O Si O Si Si O O Si O O O Hf Hf O Hf Hf O Hf Hf O O O O O O Hf O O O O O O O O O Hf Hf O O O Hf Hf O O O Hf O O O O Hf O Hf O O Hf Hf O Hf Hf Hf Hf O O O O O Hf O Hf O O O O O Hf O O O Hf Dy O O Dy O O O Sc O Dy Dy Dy O O Sc O O O O Dy", "tags": "10101111000111100010000110110000000110011110001110101001110001100001000111221222111212212211122122212112111212222121112212112121112222112121112211111111111111111111", "positions_angstrom": [[0.856, 4.198, 12.503], [3.743, 7.962, 6.215], [10.027, 7.645, 11.024], [6.683, 7.696, 8.11], [0.517, 7.332, 12.354], [1.36, 8.033, 9.414], [8.392, 2.186, 15.865], [2.713, 5.63, 9.299], [7.82, 4.75, 7.268], [2.595, 2.684, 7.544], [5.491, 1.182, 6.381], [1.788, 3.388, 11.373], [8.827, 0.734, 16.44], [8.097, 2.216, 14.228], [5.769, 8.218, 12.579], [7.615, 5.301, 8.787], [2.109, 6.927, 8.525], [10.08, 1.79, 8.381], [6.189, 6.795, 10.496], [6.416, 6.373, 8.995], [4.412, 10.348, 8.343], [3.906, 3.559, 7.864], [4.159, 0.345, 6.807], [4.014, 10.088, 12.683], [7.097, 2.65, 16.673], [9.396, 4.462, 7.105], [6.54, 3.479, 12.163], [5.68, 10.19, 10.643], [6.806, 7.455, 6.498], [1.114, 6.364, 7.393], [6.284, 1.548, 8.878], [2.072, 2.208, 8.981], [2.573, 7.153, 5.363], [4.028, 4.717, 8.985], [5.128, 5.672, 8.332], [9.876, 9.968, 9.823], [10.294, 8.446, 9.587], [6.64, 1.864, 7.312], [7.368, 5.939, 6.243], [8.925, 1.636, 10.868], [2.25, 2.055, 10.54], [9.758, 4.097, 12.562], [2.727, 9.304, 13.413], [9.496, 8.738, 6.57], [3.752, 9.564, 5.915], [1.523, 3.654, 6.871], [5.529, 9.797, 12.205], [10.093, 1.062, 9.926], [4.568, 4.129, 10.413], [0.493, 5.216, 5.175], [7.493, 6.434, 12.8], [6.892, 3.44, 7.035], [1.42, 3.576, 13.928], [9.544, 8.254, 8.131], [1.056, 6.641, 5.8], [10.077, 7.504, 13.661], [1.72, 8.466, 12.414], [1.994, 0.112, 14.094], [3.296, 7.754, 7.779], [2.926, 1.389, 6.654], [8.011, 1.134, 6.915], [3.836, 1.48, 10.522], [5.001, 4.007, 11.99], [10.473, 7.84, 5.618], [5.292, 7.533, 5.883], [9.605, 1.288, 6.887], [10.063, 10.273, 6.505], [5.007, 0.716, 9.586], [0.107, 3.94, 6.167], [7.954, 8.522, 6.028], [10.096, 2.412, 5.778], [6.114, 6.723, 12.07], [6.203, 4.773, 17.821], [6.14, 2.359, 20.098], [2.008, 4.108, 22.008], [8.727, 0.607, 23.39], [5.176, 3.22, 16.433], [4.726, 7.612, 21.814], [3.48, 0.609, 23.399], [6.141, 2.358, 22.289], [3.999, 3.315, 13.003], [5.114, 0.746, 19.368], [10.004, 7.17, 16.108], [9.978, 4.111, 21.804], [0.939, 2.267, 20.112], [9.977, 0.61, 21.808], [4.776, 2.362, 23.766], [5.94, 10.482, 17.679], [4.726, 0.612, 21.812], [0.894, 5.859, 22.29], [8.442, 7.417, 17.514], [3.43, 7.889, 18.873], [1.782, 1.932, 16.239], [9.975, 7.61, 21.804], [2.007, 7.611, 22.009], [4.165, 2.403, 18.12], [10.025, 2.361, 23.764], [7.585, 9.36, 23.813], [7.584, 5.855, 23.818], [6.62, 6.354, 16.594], [6.141, 9.359, 22.291], [6.697, 8.572, 15.564], [8.858, 2.567, 19.488], [2.334, 2.359, 23.825], [1.903, 9.12, 18.645], [9.789, 0.735, 19.696], [0.631, 5.878, 20.178], [2.335, 9.36, 23.824], [0.566, 9.368, 20.184], [3.479, 7.609, 23.401], [7.256, 0.609, 21.998], [4.726, 4.116, 21.814], [2.006, 0.609, 22.011], [5.942, 4.796, 15.151], [0.894, 2.358, 22.293], [3.271, 4.021, 15.782], [7.705, 9.451, 17.224], [3.387, 8.218, 14.419], [10.026, 9.355, 23.764], [8.73, 7.605, 23.39], [7.069, 4.119, 19.484], [7.583, 2.356, 23.813], [1.065, 3.935, 15.962], [2.17, 1.973, 18.316], [0.893, 9.358, 22.292], [10.387, 4.103, 19.662], [7.257, 4.109, 21.999], [4.683, 1.685, 15.311], [6.131, 5.837, 20.2], [3.136, 0.31, 19.214], [7.253, 7.607, 22.006], [3.479, 4.109, 23.4], [10.025, 5.856, 23.761], [8.729, 4.106, 23.389], [5.79, 9.426, 20.189], [0.636, 0.518, 18.16], [4.776, 5.86, 23.776], [1.133, 3.796, 18.038], [2.333, 5.86, 23.82], [5.165, 7.597, 19.689], [2.391, 9.563, 16.752], [4.672, 6.775, 16.202], [4.778, 9.361, 23.77], [6.139, 5.856, 22.297], [3.759, 5.784, 14.597], [1.005, 5.884, 15.71], [9.417, 9.015, 15.599], [8.009, 8.398, 13.853], [6.854, 10.445, 12.903], [8.741, 5.208, 19.255], [4.961, 5.648, 12.505], [3.073, 2.106, 14.382], [9.604, 3.321, 15.907], [0.618, 0.054, 15.92], [4.483, 8.91, 16.358], [8.057, 4.554, 13.877], [6.113, 7.896, 17.978], [1.241, 5.83, 12.35], [7.674, 1.772, 12.326], [0.477, 7.863, 17.826], [8.6, 9.766, 19.034], [8.34, 6.188, 15.358], [1.013, 1.04, 10.799], [9.609, 7.472, 19.542]]}, "structure_after_r2SCAN": {"cell_angstrom": [10.5, 10.5, 29.0], "elements": "Si Si O O Si O Si O Si Si O O O O O O Si O O Si O O Si O O O O O Si O O O O Si O O Si Si O O Si O Si Si O O Si Si O O O O O O Si O O O O O O O Si O O Si O Si Si O O Si O O O Hf Hf O Hf Hf O Hf Hf O O O O O O Hf O O O O O O O O O Hf Hf O O O Hf Hf O O O Hf O O O O Hf O Hf O O Hf Hf O Hf Hf Hf Hf O O O O O Hf O Hf O O O O O Hf O O O Hf Dy O O Dy O O O Sc O Dy Dy Dy O O Sc O O O O Dy", "tags": "10101111000111100010000110110000000110011110001110101001110001100001000111221222111212212211122122212112111212222121112212112121112222112121112211111111111111111111", "positions_angstrom": [[1.106, 4.357, 12.387], [3.743, 7.962, 6.215], [10.099, 7.714, 11.019], [6.683, 7.696, 8.11], [0.74, 7.467, 12.233], [1.38, 8.058, 9.384], [8.593, 2.362, 15.858], [2.712, 5.629, 9.296], [7.82, 4.75, 7.268], [2.595, 2.684, 7.544], [5.491, 1.182, 6.381], [1.971, 3.511, 11.259], [9.084, 0.898, 16.356], [8.193, 2.344, 14.232], [5.733, 8.229, 12.56], [7.615, 5.301, 8.787], [2.109, 6.927, 8.525], [10.08, 1.79, 8.381], [6.16, 6.8, 10.487], [6.416, 6.373, 8.995], [4.412, 10.348, 8.343], [3.906, 3.559, 7.864], [4.159, 0.345, 6.807], [4.167, 10.223, 12.739], [7.398, 2.827, 16.832], [9.396, 4.462, 7.105], [6.713, 3.592, 12.081], [5.713, 10.168, 10.615], [6.806, 7.455, 6.498], [1.114, 6.364, 7.393], [6.284, 1.548, 8.878], [2.072, 2.208, 8.981], [2.573, 7.153, 5.363], [4.028, 4.717, 8.985], [5.128, 5.672, 8.332], [9.962, 10.016, 9.803], [10.324, 8.49, 9.562], [6.64, 1.864, 7.312], [7.368, 5.939, 6.243], [8.928, 1.644, 10.883], [2.308, 2.092, 10.534], [10.022, 4.258, 12.414], [2.796, 9.47, 13.315], [9.496, 8.738, 6.57], [3.752, 9.564, 5.915], [1.523, 3.654, 6.871], [5.624, 9.81, 12.187], [10.12, 1.117, 9.946], [4.662, 4.152, 10.371], [0.493, 5.216, 5.175], [7.573, 6.518, 12.685], [6.892, 3.44, 7.035], [1.729, 3.808, 13.8], [9.544, 8.254, 8.131], [1.056, 6.641, 5.8], [10.391, 7.625, 13.591], [1.896, 8.646, 12.199], [2.042, 0.285, 13.912], [3.296, 7.754, 7.779], [2.926, 1.389, 6.654], [8.011, 1.134, 6.915], [3.86, 1.462, 10.487], [5.144, 4.024, 11.929], [10.473, 7.84, 5.618], [5.292, 7.533, 5.883], [9.605, 1.288, 6.887], [10.063, 10.273, 6.505], [5.025, 0.703, 9.579], [0.107, 3.94, 6.167], [7.954, 8.522, 6.028], [10.096, 2.412, 5.778], [6.13, 6.745, 12.067], [6.323, 4.999, 17.623], [6.476, 2.464, 19.842], [2.361, 4.221, 21.748], [9.08, 0.72, 23.13], [5.44, 3.419, 16.261], [5.079, 7.726, 21.554], [3.834, 0.722, 23.139], [6.494, 2.472, 22.029], [4.197, 3.121, 12.791], [5.423, 0.865, 19.151], [10.296, 7.336, 15.857], [10.331, 4.224, 21.544], [1.27, 2.386, 19.881], [10.33, 0.723, 21.548], [5.13, 2.475, 23.506], [6.197, 10.554, 17.453], [5.079, 0.726, 21.552], [1.247, 5.972, 22.03], [8.775, 7.524, 17.278], [3.832, 8.097, 18.449], [2.013, 2.093, 16.05], [10.328, 7.723, 21.545], [2.36, 7.724, 21.75], [4.459, 2.53, 17.959], [10.378, 2.475, 23.504], [7.938, 9.473, 23.554], [7.937, 5.968, 23.559], [6.878, 6.452, 16.286], [6.494, 9.472, 22.032], [6.96, 8.669, 15.363], [9.196, 2.651, 19.274], [2.687, 2.472, 23.565], [2.242, 9.296, 18.402], [10.082, 0.839, 19.472], [0.945, 6.003, 19.904], [2.688, 9.473, 23.564], [0.901, 9.455, 19.933], [3.832, 7.722, 23.141], [7.609, 0.722, 21.738], [5.08, 4.23, 21.554], [2.359, 0.722, 21.751], [6.459, 4.774, 15.039], [1.247, 2.472, 22.033], [3.561, 4.176, 15.623], [7.977, 9.536, 17.026], [3.294, 8.36, 14.374], [10.379, 9.468, 23.504], [9.083, 7.719, 23.131], [7.36, 4.211, 19.13], [7.936, 2.47, 23.553], [1.294, 4.038, 15.834], [2.489, 2.092, 18.136], [1.246, 9.471, 22.033], [10.677, 4.219, 19.438], [7.61, 4.222, 21.739], [4.984, 1.837, 15.186], [6.506, 5.964, 19.946], [3.442, 0.442, 19.054], [7.606, 7.72, 21.746], [3.832, 4.222, 23.14], [10.378, 5.97, 23.501], [9.082, 4.22, 23.129], [6.121, 9.513, 19.929], [0.947, 0.648, 17.972], [5.129, 5.973, 23.516], [1.468, 3.937, 17.851], [2.686, 5.973, 23.56], [5.496, 7.692, 19.434], [2.742, 9.889, 16.568], [4.967, 6.863, 15.762], [5.131, 9.475, 23.51], [6.492, 5.97, 22.037], [3.487, 6.07, 14.464], [1.358, 6.022, 15.521], [9.627, 9.18, 15.394], [8.245, 8.448, 13.676], [6.989, 10.429, 12.824], [9.055, 5.285, 18.915], [5.013, 5.631, 12.532], [3.328, 2.175, 14.296], [9.824, 3.49, 15.765], [0.818, 0.197, 15.79], [4.76, 8.979, 16.261], [8.305, 4.665, 13.715], [6.416, 7.973, 17.715], [1.526, 5.998, 12.241], [7.702, 1.818, 12.362], [0.807, 8.097, 17.513], [8.919, 9.841, 18.816], [8.639, 6.375, 15.087], [1.013, 1.167, 10.858], [9.959, 7.604, 19.284]]}, "notes_on_the_results": {"known_limit": "Where our DFT code holds a lanthanide's 4f shell in the core, it uses pslibrary's PAW files with an added f projector. That projector was set by agreement with VASP, so a repeat in VASP isn't wholly independent. "}, "run_times": ["melt and quench of 2 cells with the learned potential PET-MAD, 64 runs (164 atoms): 2,870 to 5,125 s each on 4 vCPUs (AMD EPYC).", "r²SCAN relaxation in our DFT code, 128 runs (164 atoms): 122 to 1,159 s each on 16 vCPUs (AMD EPYC, Intel Xeon).", "HSE06 single point in our DFT code, 4 runs (164 atoms): 461 to 818 s each on 16 vCPUs (AMD EPYC, Intel Xeon)."]}